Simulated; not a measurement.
{"formula": "TlCeMo2O8", "space_group": "P-3m1", "property": "band gap", "method": {"name": "HSE06, without phonons or spin–orbit coupling", "program": "dft", "known_error": "We have no test on such magnets, and in our tests on 44 magnetic insulators of 3d metals HSE06 missed the measured gap by 0.7 eV on average."}, "notes": ["Spin–orbit coupling, which is left out, may narrow this gap.", "In our tests on 202 insulators with thallium, it took 0.15 eV off the gap in the median, and up to 1.0.", "The remaining notes are on the crystal's structure and ground state.", "r²SCAN+U can choose the wrong magnetic order, or give one to a crystal that really has none."], "caution": "The crystal's structure or ground state is in some doubt; see the notes after the results.", "structure": {"cell": {"a": 6.095, "c": 7.675}, "sites": [["Tl", "1a", 0, 0, 0], ["Ce", "1b", 0, 0, 0.5], ["Mo", "2d", "1/3", "2/3", 0.2269], ["O", "2d", "1/3", "2/3", 0.0028], ["O", "6i", 0.1738, 0.8262, 0.3038]], "relaxed_in": "r²SCAN+U (U = 1 eV on Ce and 2.7 eV on Mo)", "starting_structure": "a calculated one from the Alexandria database"}, "values": {"band_gap_eV": 2.98, "gap_type": "direct", "valence_top_at": "A", "conduction_bottom_at": "A", "least_direct_gap_eV": 2.98, "band_gap_with_spin_orbit_eV": null, "sizes_of_the_largest_moments_within_atomic_spheres_μB": {"Ce": 0.94}}, "ground_state": {"method": "r²SCAN+U", "program": "dft", "energy_above_hull_meV_per_atom": 44, "band_gap_eV": 1.41, "band_gap_with_spin_orbit_eV": 1.33, "magnetic_order": "ferromagnetic", "kind_of_order_is_decided_in_this_method": false}, "notes_on_the_results": {"notes": ["Both edges belong to the majority spin.", "The valence bands are as high at H, to within 0.01 eV.", "HSE06 with spin–orbit coupling isn't set up here for magnets. The change that the coupling makes in r²SCAN+U would leave a gap of 2.90 eV, but what it does to this partly filled shell there needn't hold in HSE06.", "The remaining notes are on the crystal's structure and ground state.", "The crystal lies 44 meV per atom above another structure of this formula, one from the Materials Project in space group Pbcn.", "The magnetic order is undecided, since the lowest states are too close to rank with confidence."]}, "run_times": {"this_property": ["HSE06 single point with band energies (12 atoms, 36 k-points, bands at 3 k-points, spin-polarised): 2.0 min on 16 vCPUs (Intel Xeon)."]}}